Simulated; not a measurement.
{"film": "amorphous In–Ga–Zn oxide (In:Ga:Zn = 4:2:3)", "defect": "one added O", "series": "Added O atoms in amorphous In–Ga–Zn oxide (In:Ga:Zn = 4:2:3), from site to site", "method": "Plane-wave PAW DFT in our DFT code, at the one k-point (¼, ¼, ¼) and at the film's own fixed lattice. r²SCAN found the structures, with the middle of a smooth cutoff at 330 eV in the searches and then at 540 eV. HSE06, DD-PBE0 and HISS are single points at those structures, at 510 eV. DD-PBE0 has 1/ε∞ = 0.267 of exact exchange, by the film's calculated ε∞, and HISS is a double range-separated hybrid. An even number of electrons was relaxed without spin, and then tested for a lower magnetic state in r²SCAN, but in the hybrids only at a peroxide's saddles with a narrow gap. \"HSE06, relaxed\" is no single point, but has each structure converged again in HSE06. At each charge DFT relaxed starting structures about the site. Where a first round of those gave a form of the wanted sort, with an even number of electrons, a learned potential proposed more. The lowest form of that sort was taken, which needn't be the lowest in the cell. Where hops were searched, it then settled, step by step, into any lower minimum that it reaches with its charge kept, either over less than 0.2 eV or, if that minimum is no hop away, by a way no higher than its lowest hop. The film wasn't annealed about it. At −2 the added O is an oxide ion like the rest, and is taken to be the one that is left over when all O are matched to the perfect film's sites by the least movement. At 0 two O are bonded, as a peroxide. The first starts lay within about 3.5 Å of the chosen O, and were followed wherever they relaxed to. The charge −1, which has one hole within 4.2 Å of the added O, was searched from their forms. A single hole counts as trapped if two atoms have at least 0.45 of its spin in r²SCAN, by Hirshfeld's moments. r²SCAN tends to spread a hole, and to distort the film too little about it. It may find none where a hybrid would, and the hybrids' single points may bind one too weakly. That, or a missed form, would make the correlation energy U too low. So a hole was also relaxed in HSE06 directly, with the metals pushed back from one O near the defect, and the spin set there. It began from r²SCAN's lowest minimum, or from the form with no hole, and r²SCAN's starts may include its result. In \"HSE06, relaxed\", levels and comparisons between sites take the lower of the two forms, unless that hole went over 4.2 Å away. Where it's over 0.1 eV the lower, those comparisons leave out the other methods' values that involve this charge, as a film's means always do. They leave out those values in every method where HSE06's hole didn't stay at the defect, and r²SCAN's lies over 0.2 eV above one that spread or went elsewhere. A hop moves the defect by over 1.5 Å, or changes which anions are bonded to each other. It keeps its charge all the way, and in r²SCAN has a barrier back of at least 0.15 eV. Ways on which the charge leaves for a band weren't aimed at, and don't count. An oxide ion often moves by pushing on the next, so any O within 3 Å of it may make that move. But where the spare's own place moves no more than 1.5 Å, it's called a rearrangement, and isn't ranked among the ion's hops. A peroxide's paths were searched without spin, so a lower one on which its two holes part would be missed. A hop's barrier is r²SCAN's highest saddle over the start, with no zero-point energy or correction for images. Where it has several, those within 0.1 eV of that one were tested too, and some lower ones, as where its prefactor is large. So was every saddle at which a peroxide's bond is over 1.6 Å long, or shared with a third O, as the hybrids raise those. Its rate adds the waiting time over any of them that lengthens the wait by a quarter or more in some method. An untested one may still be the slowest. A rate is along that one way, and counts no time in any minimum but the start. A hop's end may fall further. A single hop may be undone, so these aren't the activation energies of diffusion. Climbing-image nudged elastic bands (NEBs) ran towards the likeliest neighbouring minima. A saddle was sought at each hump, and any that converged was relaxed down both sides, until saddles, or NEBs with no hump, joined the two ends, or a few rounds had run. The lowest hops found are given, with each sort of end in turn. Rates are from harmonic transition-state theory with quantum modes and no thermal expansion, times Skodje and Truhlar's tunnelling factor for a parabolic barrier. A prefactor is one saddle's rate divided by exp(−barrier/kT), so it includes the zero-point energy, which the barrier leaves out. Every method's rate has r²SCAN's prefactor, in which any other mode within 15 cm⁻¹ of zero counts as 15. The modes are the whole cell's, at the lower cutoff. Structures and charges are r²SCAN's. A way that was still unjoined after a few rounds of NEBs was dropped, unless those put it under every joined hop, in which case more were run. In, Ga and Zn count as bonded to O, F or N within 2.65, 2.35 and 2.5 Å, and to Cl within 0.35 more. Two anions are bonded within 2.1 Å, or 2.3 with Cl. A metal's count of O leaves out an added O₂. Its bond to O is broken or made if it passes that length by 0.15 Å on both sides.", "film's_making": "The film is modelled by 6 cubic, periodic and stoichiometric cells of 168 atoms, with no surface and no hydrogen of their own. A learned potential cooled each from a melt, at 10 K/ps from 1,900 to 700 K, at no pressure. 2 more of this film's cells were dropped for beginning to crystallise. r²SCAN relaxed the cells to zero pressure, though a cube keeps a shear stress of about 1 GPa, and aged them: it put a vacancy (neutral, and +2) or a proton at each O, or a hydride beside each metal atom, relaxed, undid that and relaxed again, and kept any form that was over 0.04 eV lower with no O–O or metal–metal bond. A wider search can still find lower ones. A sputtered or ALD film isn't made so, and its structure may differ.", "known_errors": "At 14 sites of seven such defects in two compositions, r²SCAN's search was repeated with about twice the starts and paths. Two, of F and Cl in an O's place, found lower starts and hadn't ended. Of the others' 14 lowest barriers, eight stayed within 0.05 eV, and six fell, by 3 to 23%, so a lower hop is often missed. Converged again in cells four times as large, in r²SCAN at the lower cutoff, 13 barriers moved by 0.06 eV (root mean square; 4% of their mean), and one of them by about 20%. Another, which moves 26 atoms, didn't converge there. At the same structures, 94 r²SCAN barriers, none of them O₂'s, differed in VASP by 0.05 eV (root mean square; 4% of their mean), and the oxide ion's by 9%. Against the RPA at the same structures, 131 barriers of F, Cl, N₂ and the oxide ion differed by 8% in r²SCAN, 4% in HSE06, 5% in DD-PBE0 and 14% in HISS (root mean squares, over their mean of 1.3 eV). But 31 of a peroxide were on average 5% under the RPA's in r²SCAN, and 28% over it in HSE06, 33% in DD-PBE0 and 55% in HISS. These defects' prefactors weren't tested, and nor was the harmonic approximation.", "lab_check": "We know of no measured barrier or rate that is surely this defect's, so these values are unchecked.", "cell": {"atoms": "In32 Ga16 Zn24 O96", "side_Å": 13.03, "film's_density_g/cm³": 6.04}, "site": "cell 6, site 152, an O that was chosen at random, apart from its cell's others", "charges": [{"charge": "−2", "start": {"it_is": "an oxide ion", "its_anions": [{"atom": "O", "its_metals_(and_how_many_O_each_has)": "Zn at 1.89 Å (4 O), In at 2.10 Å (5 O), In at 2.13 Å (6 O)", "Bader_charge_e": -1.25}]}, "other_charges'_lowest_forms,_with_electrons_at_the_conduction_edge": {"0": {"away_Å": 2.0, "over_this_start,_with_that_move_but_no_barrier_eV": {"r²SCAN": 1.82, "HSE06": 2.16, "DD-PBE0": 2.91, "HISS": 3.02}}, "−1": {"away_Å": 0.2, "over_this_start,_with_that_move_but_no_barrier_eV": {"r²SCAN": 1.02, "HSE06": 1.41, "DD-PBE0": 1.79, "HISS": 1.89, "HSE06, relaxed": 1.44}}}, "search": "22 relaxations at neighbouring places, 23 NEBs and 20 saddles, some of which may be the same", "hops": [{"hop": "the spare oxide ion moves on", "the_spare's_place_moves,_whichever_O_takes_it,_by_Å": 2.35, "saddles_on_the_way": 2, "film's_change": {"furthest_move": "O by 2.35 Å", "move_over_0.5_Å": "2 O and 1 Zn", "bonds_broken": "2 In–O and 1 Zn–O", "bonds_made": "1 In–O, 2 Ga–O and 2 Zn–O"}, "saddle": {"its_unstable_mode_moves_most": "O", "moving_O's_metals": "Zn at 1.87 Å (4 O), In at 2.19 Å (5 O)", "atoms_within_3.5_Å_of_the_moving_O_xyz": "O 0.00 0.00 0.00; Zn 1.01 -1.53 -0.32; In 1.43 1.62 0.33; Ga -1.27 -1.10 1.75; O 2.55 0.17 1.20; O -0.15 0.02 2.84; O -0.28 -2.70 1.26; O -2.41 0.61 1.78; O 0.23 2.63 1.66; O -2.75 0.57 -1.45; O 0.07 -2.84 -1.57; Ga -1.06 1.71 2.61; O -2.80 -1.86 0.77; O 1.41 -0.58 -3.11; O 1.61 2.72 -1.49", "imaginary_wavenumber_cm⁻¹": 112}, "end": {"it_is": "an oxide ion", "its_anions": [{"atom": "O", "its_metals_(and_how_many_O_each_has)": "Zn at 1.93 Å (5 O), Ga at 1.93 Å (6 O), In at 2.21 Å (6 O)", "Bader_charge_e": -1.27}]}, "end_over_the_start_eV": {"r²SCAN": 0.97, "HSE06": 1.01, "DD-PBE0": 1.01, "HISS": 1.09, "HSE06, relaxed": 1.0}, "barrier's_range_across_methods": {"eV": 0.22, "percent_of_their_mean": 15}, "zero-point_change_eV": -0.05, "other_saddles_that_slow_it": [{"over_r²SCAN's_highest_eV": {"r²SCAN": -0.06, "HSE06": -0.04, "DD-PBE0": -0.04, "HISS": -0.02}, "imaginary_wavenumber_cm⁻¹": 51, "zero-point_change_eV": -0.05, "prefactor_THz": {"100 °C": 18.0, "250 °C": 14.0, "400 °C": 13.0}}], "rates": {"100 °C": {"prefactor_THz": 33.0, "log10_of_the_rate_per_second": {"r²SCAN": -4.7, "HSE06": -5.6, "DD-PBE0": -5.9, "HISS": -7.9, "HSE06, relaxed": -5.6}, "range_in_decades": 3.1}, "250 °C": {"prefactor_THz": 27.0, "log10_of_the_rate_per_second": {"r²SCAN": 0.3, "HSE06": -0.4, "DD-PBE0": -0.5, "HISS": -2.0, "HSE06, relaxed": -0.3}, "range_in_decades": 2.3}, "400 °C": {"prefactor_THz": 25.0, "log10_of_the_rate_per_second": {"r²SCAN": 3.1, "HSE06": 2.6, "DD-PBE0": 2.4, "HISS": 1.3, "HSE06, relaxed": 2.6}, "range_in_decades": 1.8}}, "notes": ["Its rates count the other saddle given too, while the barrier and the prefactor beside them are those of r²SCAN's highest alone. A height over it is from single points at both saddles, as the search left them, with spin tested only at a narrow gap. Relaxed HSE06 takes HSE06's."]}, {"hop": "the spare oxide ion moves on", "the_spare's_place_moves,_whichever_O_takes_it,_by_Å": 2.84, "saddles_on_the_way": 1, "film's_change": {"furthest_move": "O by 2.84 Å", "move_over_0.5_Å": "7 O, 1 In and 1 Zn", "bonds_broken": "3 In–O and 2 Zn–O", "bonds_made": "2 In–O and 3 Zn–O"}, "saddle": {"its_unstable_mode_moves_most": "O", "moving_O's_metals": "Zn at 1.97 Å (4 O), In at 2.06 Å (6 O)", "atoms_within_3.5_Å_of_the_moving_O_xyz": "O 0.00 0.00 0.00; Zn -1.41 1.36 -0.16; In 1.47 1.09 -0.94; Zn 1.68 -1.39 1.36; O 2.29 -1.02 -0.59; In 0.72 -2.31 -1.21; O -2.58 0.16 0.95; O -0.26 2.76 -0.87; O 0.43 -2.86 0.82; In -2.77 -1.04 -0.77; O -1.30 -2.33 -1.61; O 1.97 2.57 0.61; O -2.76 0.97 -1.60", "imaginary_wavenumber_cm⁻¹": 117}, "end": {"it_is": "an oxide ion", "its_anions": [{"atom": "O", "its_metals_(and_how_many_O_each_has)": "In at 2.11 Å (6 O), In at 2.14 Å (6 O), In at 2.14 Å (6 O)", "Bader_charge_e": -1.28}]}, "end_over_the_start_eV": {"r²SCAN": 0.6, "HSE06": 0.73, "DD-PBE0": 0.75, "HISS": 0.91, "HSE06, relaxed": 0.71}, "barrier_eV": {"r²SCAN": 1.39, "HSE06": 1.44, "DD-PBE0": 1.46, "HISS": 1.54}, "barrier's_range_across_methods": {"eV": 0.15, "percent_of_their_mean": 10}, "zero-point_change_eV": -0.04, "rates": {"100 °C": {"prefactor_THz": 530.0, "log10_of_the_rate_per_second": {"r²SCAN": -4.0, "HSE06": -4.8, "DD-PBE0": -4.9, "HISS": -6.0, "HSE06, relaxed": -4.5}, "range_in_decades": 2.0}, "250 °C": {"prefactor_THz": 520.0, "log10_of_the_rate_per_second": {"HSE06": 0.8, "DD-PBE0": 0.7, "HISS": -0.1, "HSE06, relaxed": 1.0}}, "400 °C": {"prefactor_THz": 520.0, "log10_of_the_rate_per_second": {"r²SCAN": 4.3, "HSE06": 3.9, "DD-PBE0": 3.8, "HISS": 3.2, "HSE06, relaxed": 4.1}, "range_in_decades": 1.1}}}], "barriers_of_the_other_hops_that_were_found,_in_r²SCAN_at_the_lower_cutoff_eV": [1.47, 2.12], "notes": ["In r²SCAN, another charge's lowest form lies under the top of every hop that was found, so it may sooner change its charge. Doing so in place may take more."]}, {"charge": "0", "start": {"it_is": "a peroxide ion", "bonds": ["O–O at 1.503 Å"], "its_anions": [{"atom": "O", "its_metals_(and_how_many_O_each_has)": "Zn at 1.91 Å (4 O), In at 2.18 Å (6 O)", "Bader_charge_e": -0.7}, {"atom": "O", "its_metals_(and_how_many_O_each_has)": "In at 2.22 Å (6 O), In at 2.28 Å (6 O), In at 2.31 Å (5 O)", "Bader_charge_e": -0.74}]}, "other_charges'_lowest_forms,_with_electrons_at_the_conduction_edge": {"−1": {"away_Å": 2.2, "over_this_start,_with_that_move_but_no_barrier_eV": {"r²SCAN": -0.8, "HSE06": -0.75, "DD-PBE0": -1.12, "HISS": -1.14}}, "−2": {"away_Å": 2.0, "over_this_start,_with_that_move_but_no_barrier_eV": {"r²SCAN": -1.82, "HSE06": -2.16, "DD-PBE0": -2.91, "HISS": -3.02}}}, "search": "36 relaxations at neighbouring places, 12 NEBs and 15 saddles, some of which may be the same", "hops": [{"hop": "the O–O bond passes to another pair of O", "saddles_on_the_way": 2, "film's_change": {"furthest_move": "O by 1.69 Å", "move_over_0.5_Å": "4 O, 1 Zn and 1 In", "bonds_broken": "2 In–O and 1 Zn–O", "bonds_made": "2 In–O and 2 Zn–O"}, "saddle": {"its_unstable_mode_moves_most": "O", "bonds": ["O–O at 2.090 Å", "O–O at 1.977 Å"], "its_anions": [{"atom": "O", "its_metals_(and_how_many_O_each_has)": "In at 2.09 Å (5 O), In at 2.18 Å (6 O), In at 2.23 Å (5 O)", "Bader_charge_e": -1.07}, {"atom": "O", "its_metals_(and_how_many_O_each_has)": "Zn at 1.95 Å (5 O), In at 2.39 Å (5 O)", "Bader_charge_e": -0.68}, {"atom": "O", "its_metals_(and_how_many_O_each_has)": "In at 2.05 Å (5 O), In at 2.18 Å (6 O), In at 2.35 Å (5 O), Zn at 2.44 Å (5 O)", "Bader_charge_e": -1.02}], "moving_O's_metals": "Zn at 1.95 Å (5 O), In at 2.39 Å (5 O)", "atoms_within_3.5_Å_of_the_moving_O_xyz": "O 0.00 0.00 0.00; Zn -0.64 -1.67 0.78; O 0.59 0.13 1.88; O -0.42 -0.49 -1.99; In 0.07 2.02 1.27; In -0.54 1.59 -2.11; O 1.19 -2.41 0.94; O -0.08 2.99 -0.55; In 2.51 -0.90 1.91; O 1.58 1.38 -2.53; O -1.67 -2.87 -0.46", "imaginary_wavenumber_cm⁻¹": 328}, "end": {"it_is": "a peroxide ion", "bonds": ["O–O at 1.513 Å"], "its_anions": [{"atom": "O", "its_metals_(and_how_many_O_each_has)": "In at 2.19 Å (6 O), In at 2.24 Å (5 O), In at 2.29 Å (6 O)", "Bader_charge_e": -0.76}, {"atom": "O", "its_metals_(and_how_many_O_each_has)": "Zn at 2.04 Å (5 O), In at 2.17 Å (6 O)", "Bader_charge_e": -0.7}]}, "end_over_the_start_eV": {"r²SCAN": -0.14, "HSE06": -0.11, "DD-PBE0": -0.11, "HISS": -0.14}, "barrier_eV": {"r²SCAN": 0.8, "HSE06": 1.24, "DD-PBE0": 1.29, "HISS": 1.53}, "barrier's_range_across_methods": {"eV": 0.73, "percent_of_their_mean": 60}, "zero-point_change_eV": -0.02, "rates": {"100 °C": {"prefactor_THz": 6.1, "log10_of_the_rate_per_second": {"r²SCAN": 2.0, "HSE06": -4.0, "DD-PBE0": -4.7, "HISS": -7.9}, "range_in_decades": 9.8}, "250 °C": {"prefactor_THz": 5.4, "log10_of_the_rate_per_second": {"r²SCAN": 5.0, "HSE06": 0.7, "DD-PBE0": 0.3, "HISS": -2.0}, "range_in_decades": 7.0}, "400 °C": {"prefactor_THz": 5.2, "log10_of_the_rate_per_second": {"r²SCAN": 6.7, "HSE06": 3.4, "DD-PBE0": 3.0, "HISS": 1.3}, "range_in_decades": 5.5}}}], "barriers_of_the_other_hops_that_were_found,_in_r²SCAN_at_the_lower_cutoff_eV": [1.3, 1.3, 1.89], "notes": ["r²SCAN's search also met a minimum 0.14 eV under the start, with the defect 3.1 Å away and 6 of the atoms moved by over 0.5 Å.", "In r²SCAN, HSE06, DD-PBE0 and HISS, another charge's lowest form lies under the top of every hop that was found, so it may sooner change its charge in a film that has free electrons. Doing so in place may take more.", "At the start, relaxing in HSE06 led to another structure, with a move of 0.8 Å, so that has no value."]}], "note_on_the_runs": "A run of rough relaxations has up to four, with the time of all and the steps of the longest.", "run_times": ["rough r²SCAN relaxations of a search, in our DFT code, 15 runs (169 atoms): 294 to 2,003 s each on 4 vCPUs (AMD EPYC, AMD EPYC 9755, Intel Xeon).", "rough r²SCAN bands, with their saddles and descents, in our DFT code, 35 runs (169 atoms): 268 to 3,413 s each on 4 vCPUs (AMD EPYC, AMD EPYC 9755, Intel Xeon).", "r²SCAN saddle search and single point, in our DFT code, 3 runs (169 atoms): 299 to 374 s each on 8 vCPUs (AMD EPYC, AMD EPYC 9755).", "single points in HSE06, DD-PBE0, HISS, with the search for lower states, in our DFT code, 6 runs (169 atoms): 39 to 209 s each on one H100.", "HSE06 saddle search and single point, in our DFT code, 3 runs (169 atoms): 29 to 51 s each on one H100.", "r²SCAN relaxation and single point, in our DFT code, 3 runs (169 atoms): 155 to 365 s each on 8 vCPUs (AMD EPYC, AMD EPYC 9755).", "HSE06 relaxation and single point, in our DFT code, 3 runs (169 atoms): 22 to 42 s each on one H100.", "the whole cell's rough r²SCAN force constants, by finite differences, in our DFT code, 6 runs (169 atoms): 185 to 229 s each on one H100.", "single points in r²SCAN, HSE06, DD-PBE0, HISS, with the search for lower states, in our DFT code, 2 runs (169 atoms): 49 to 50 s each on one H100."]}